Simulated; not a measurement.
{"formula": "NiGaF6", "space_group": "R-3", "property": "band gap", "method": {"name": "HSE06, without phonons or spin–orbit coupling", "program": "dft", "known_error": "In our tests on 44 magnetic insulators of 3d metals, HSE06 missed the measured gap, mostly an edge of absorption, by 0.7 eV on average, and was usually too wide."}, "notes": ["Whether the gap is direct is judged in the zone of the magnetic cell, which is twice as large as the crystal's primitive cell and folds its bands.", "Excitations within a partly filled d shell can absorb light far below this gap.", "The remaining notes are on the crystal's structure and ground state.", "r²SCAN+U can choose the wrong magnetic order, or give one to a crystal that really has none."], "values": {"band_gap_eV": 3.45, "gap_type": "indirect", "least_direct_gap_eV": 3.53, "sizes_of_the_largest_moments_within_atomic_spheres_μB": {"Ni": 2.32}}, "structure": {"cell": {"a": 4.913, "c": 13.057}, "sites": [["Ni", "3a", 0, 0, 0], ["Ga", "3b", 0, 0, 0.5], ["F", "18f", -0.0007, 0.3722, 0.7502]], "relaxed_in": "r²SCAN+U (U = 2.4 eV on Ni)", "starting_structure": "a calculated one, made by putting other elements into a structure from the Materials Project or the Crystallography Open Database and relaxing it with the learned potential PET-OMat"}, "ground_state": {"method": "r²SCAN+U", "program": "dft", "energy_above_hull_meV_per_atom": 31, "band_gap_eV": 1.7, "magnetic_order": "antiferromagnetic"}, "run_times": {"this_property": ["HSE06 single point with band energies (16 atoms, 49 k-points, bands at 3 k-points, spin-polarised): 32 s on 16 vCPUs (AMD EPYC)."]}}